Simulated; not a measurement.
{"formula": "Hf6RuZn5", "space_group": "Cmmm", "property": "optical response and colour of a metal", "method": {"name": "r²SCAN", "program": "dft", "known_error": "In our tests on 21 metals, its reflectance near 633 nm missed the measured one by 4 percentage points in the median, but by 19 to 28 in copper, TiN and AuAl₂, and in an earlier test by 38 in VN."}, "notes": ["The spectrum is that of independent particles, without local fields or spin–orbit coupling. The free electrons' damping isn't calculated, but taken as 0.1 eV. The transitions between bands are smeared by 0.1 eV, and their lifetimes, which would smooth peaks and dips, are left out.", "A reflectance is a flat surface's at normal incidence, and the colour is that of its mirror reflection in daylight. They and ε are means over polarisations. The film is free-standing and has that mean ε, and the sunlight is AM1.5G. The sphere is far smaller than the wavelength, and a value for a range is a mean over photon energy.", "The lowest plasmon is taken as the first energy at which ε₁ rises through zero with an ε₂ under 2, or under 5 if that zero is sharp. The strongest peak of energy loss can lie far higher. Over 8 eV ε₁ often grazes zero, so the plasmon can be many eV wide, and another zero could have counted. Its energy hasn't been tested against measurement."], "structure": {"cell": {"a": 4.624, "b": 13.861, "c": 6.562}, "sites": [["Hf", "4k", 0, 0, 0.2492], ["Hf", "8n", 0, 0.3353, 0.2474], ["Ru", "2b", 0.5, 0, 0], ["Zn", "2c", 0.5, 0, 0.5], ["Zn", "4i", 0, 0.1664, 0], ["Zn", "4j", 0, 0.1703, 0.5]], "relaxed_in": "r²SCAN", "starting_structure": "a calculated one from the Alexandria database"}, "values": {"unscreened_plasma_energy_of_free_electrons_eV": 1.67, "least_unscreened_plasma_energy_over_polarisations_eV": 1.35, "polarisation_of_plasmon_and_onset": "along a", "lowest_plasmon_eV": 15.94, "interband_onset_eV": null, "reflectance_percent": {"450 nm": 55, "550 nm": 56, "633 nm": 56, "650 nm": 56}, "permittivity_at_633_nm": {"ε1": 3.2, "ε2": 26}, "interband_ε2": {"0.5 eV": 45, "0.75 eV": 39, "1 eV": 42, "1.25 eV": 37, "1.5 eV": 32, "2 eV": 26, "3 eV": 14, "5 eV": 9.6}, "colour_CIELAB": {"L*": 80, "a*": 0, "b*": 1, "C*": 1}, "sunlight_absorbed_by_an_opaque_piece_percent": 43, "daylight_through_a_10_nm_film_percent": 18, "width_of_hyperbolic_range_eV": 0.0, "absorption_of_a_small_sphere_in_water_um2_per_um3": {"400 to 700 nm": 13, "700 to 1350 nm": 3.7}, "mean_interband_ε2_from_800_to_2500_nm": 39}, "ground_state": {"method": "r²SCAN", "program": "dft", "energy_above_hull_meV_per_atom": 27, "magnetic_order": "none"}, "notes_on_the_results": {"notes": ["The free electrons' plasma energy is 1.67 eV (1.8 along a, 1.3 along b and 1.8 along c). The plasmon is given for light polarised along a, where the crystal conducts best. That polarisation's ε₁ first rises through zero at 0.16 eV, but with an ε₂ of 135 that is too damped to count as a plasmon. The lowest zero that is sharp, or has little loss, is the plasmon at 15.94 eV.", "For light polarised along a, the ε₂ of the transitions between bands is already over 1 at 0.3 eV, the lowest energy that is looked at, so no onset is given. A clear window, in which it stays under 1 just above the plasmon, is looked for only where the plasmon lies under 5 eV.", "At 633 nm, depending on the polarisation, it reflects 57% along a, 57% along b and 55% along c, a contrast of 2 points.", "The absorption of a small sphere of it in water has no strong, clear peak between 0.5 and 5 eV, but rises to 56 μm² per μm³ by 5 eV. The sphere's plasmon needs ε₁ near −3.5 and a small ε₂.", "From 3.64 eV to 4.08 eV, ε₁ is negative for one polarisation and positive for another, and that is the widest of several such stretches. But to count as hyperbolic it has to be larger in size than ε₂ in both, and no such range is 0.05 eV wide. Within that stretch it comes nearest at 3.88 eV, where ε is 0.54 + 12i along a, −0.16 + 12i along b and −0.77 + 12i along c."]}, "run_times": {"this_property": ["r²SCAN single point with independent-particle optics (12 atoms, 320 k-points, 80-point k-mesh for the optics, 215 bands, k·p interpolation between the k-points): 4.9 min on 4 vCPUs (Intel Xeon)."]}}